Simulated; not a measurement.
{"material": "amorphous C₇₈H₂₂ at 2.063 g/cm³", "nominal_atomic_percent": {"C": 78.0, "H": 22.0}, "how_its_cells_were_made": "Learned potentials (NEPs) cooled 6 melts of about 118 atoms (starting temperature 4000 K) at 35 to 140 K/ps, at the stated density. Of several coolings of each, the amorphous one of lowest energy was annealed by the learned potential PET-MAD. The amorphous ones were 4 from NEP89. VASP, in r²SCAN+rVV10 without spin, then relaxed each glass's atoms at 0 K. Springs hindered gas molecules from forming while it was hot. The density is an input. So fast a quench leaves far more dangling bonds than a real film has, and the composition may really crystallise or unmix.", "cell": "Number 4 of 4. One cell's values scatter about the glass's.", "atoms_in_the_cell": {"C": 92, "H": 26}, "structure": {"method": "A learned potential's quench, last relaxed in r²SCAN+rVV10 by our DFT code.", "cubic_cell_side_angstrom": 9.692, "positions_angstrom": {"C": [[4.56, 1.19, 2.38], [2.14, 5.79, 8.91], [0.97, 6.57, 8.88], [5.61, 6.75, 8.0], [1.07, 3.63, 3.38], [4.75, 5.78, 8.76], [0.85, 7.29, 7.7], [3.2, 6.71, 3.93], [6.8, 1.6, 1.66], [8.8, 2.18, 7.36], [7.43, 2.57, 2.83], [3.86, 0.54, 7.01], [9.52, 6.29, 0.05], [1.38, 2.77, 5.69], [4.1, 5.64, 3.83], [5.74, 7.15, 2.73], [2.62, 9.08, 3.94], [5.86, 8.81, 6.85], [5.39, 1.97, 1.57], [4.9, 8.32, 3.03], [2.92, 0.9, 6.05], [4.97, 2.93, 0.67], [6.75, 8.28, 5.95], [3.18, 7.1, 7.09], [7.0, 2.64, 9.01], [2.63, 1.8, 3.9], [4.92, 8.52, 9.27], [3.33, 0.36, 8.3], [1.99, 0.64, 8.6], [1.97, 7.65, 6.92], [5.27, 9.63, 2.62], [1.11, 4.46, 1.02], [1.04, 7.38, 3.15], [2.01, 4.65, 9.62], [1.74, 6.52, 4.14], [9.22, 1.05, 3.6], [8.06, 9.31, 8.39], [5.83, 3.42, 9.32], [7.51, 9.18, 5.1], [5.49, 8.11, 8.04], [9.39, 3.93, 3.61], [3.85, 9.33, 9.39], [7.28, 9.07, 0.95], [7.62, 2.86, 7.76], [5.36, 0.5, 6.74], [5.52, 2.6, 5.48], [2.85, 3.54, 9.23], [7.14, 6.81, 6.02], [0.11, 2.06, 8.22], [6.29, 4.85, 2.83], [3.62, 3.17, 0.69], [5.57, 4.53, 8.54], [3.62, 8.02, 3.65], [1.8, 2.86, 4.38], [9.58, 5.22, 0.99], [1.29, 8.8, 3.65], [8.7, 8.69, 4.57], [2.86, 2.91, 1.83], [1.6, 3.6, 2.05], [1.86, 1.75, 6.5], [6.32, 6.12, 7.03], [8.6, 3.46, 2.4], [2.79, 9.09, 0.73], [5.93, 1.31, 5.57], [6.42, 3.53, 4.8], [5.34, 5.86, 3.25], [0.0, 9.48, 3.99], [2.91, 0.67, 4.65], [7.51, 4.02, 5.43], [3.32, 5.92, 7.98], [8.76, 4.56, 4.79], [9.18, 7.36, 7.29], [7.12, 0.84, 4.87], [6.7, 0.12, 2.11], [1.56, 0.14, 0.24], [8.47, 7.24, 9.63], [7.27, 3.88, 6.9], [3.32, 1.89, 2.68], [6.47, 3.6, 3.37], [7.32, 1.57, 0.22], [1.15, 5.84, 5.13], [9.39, 5.66, 5.4], [7.58, 7.73, 0.98], [8.46, 8.0, 8.41], [7.23, 5.47, 1.95], [6.36, 4.77, 7.41], [1.32, 1.47, 7.77], [6.91, 6.88, 1.9], [7.64, 0.24, 9.59], [7.94, 1.55, 3.9], [8.42, 4.78, 1.69], [8.64, 6.58, 6.29]], "H": [[1.8, 5.26, 5.79], [2.62, 8.01, 0.77], [0.68, 9.19, 0.16], [9.25, 2.86, 1.76], [3.43, 3.67, 8.33], [1.28, 0.96, 0.91], [1.8, 8.38, 6.14], [9.68, 7.15, 3.04], [7.36, 9.54, 2.92], [3.78, 4.63, 4.06], [8.91, 1.87, 6.33], [6.93, 6.38, 5.03], [5.08, 7.84, 0.39], [8.15, 0.16, 7.47], [3.06, 9.39, 1.72], [2.19, 2.69, 9.05], [1.5, 7.25, 2.17], [3.96, 7.35, 6.4], [9.69, 2.35, 9.26], [3.32, 5.07, 7.28], [8.89, 7.65, 4.64], [4.58, 5.98, 0.13], [0.61, 3.41, 6.06], [5.76, 1.02, 7.64], [0.14, 1.58, 2.89], [4.66, 2.96, 6.04]]}}, "density": {"method": "It's an input.", "g_per_cm3": 2.06}, "pressure": {"method": "The static pressure at that density, in r²SCAN+rVV10 by our DFT code.", "known_error": "It was within 1.5 GPa of VASP's in 19 films. It depends on the quench, and isn't a prediction of a deposited film's stress.", "gpa": 5.1}, "thermal_conductivity": {"method": "Calculated by the harmonic theory of Allen and Feldman, in r²SCAN+rVV10 without spin, by our plane-wave PAW DFT code. That relaxed the cell's atoms again at its volume, to 0.003 eV/Å, and found its force constants by perturbation theory, at 500 eV and the k-point (¼, ¼, ¼). They were interpolated to 4×4×4 wavevectors. The long-ranged forces of the Born charges are left out in this cell, where the filled and empty levels at that k-point, which may be a defect's, lie within 0.5 eV, and the levels there are smeared by 0.05 eV. A mode's diffusivity sums its couplings to the others by the heat flux, and we gave that sum's delta function a Gaussian's standard deviation of 2.7 meV, which is four spacings of the lower half of the modes. The modes have Bose–Einstein statistics, and the structure is frozen at every temperature. Anharmonicity, the long free paths of sound waves, any electrons' heat and a film's interfaces are left out.", "known_error": "It failed its check, and can read far too low. For 17 films of silicon nitride, silicon and carbon at room temperature, it gave a median 0.7 of the measured value, and 0.4 to 1.0 for eight in ten. It told them apart no better than one constant does. Hydrogenated silicon came out at a third of the measured value, and a bulk diamond-like carbon at under a tenth. Three carbon films read 0.8 to 1.5 at room temperature, and 0.4 to 0.9 at 100 K.", "cautions": ["Some of these results are doubtful; see the notes after them."], "at_300_k_w_per_m_k": 1.45, "along_x_y_and_z_at_300_k_w_per_m_k": [1.77, 1.49, 1.09], "by_temperature_w_per_m_k": {"100 K": 0.425, "150 K": 0.722, "200 K": 1.0, "250 K": 1.24, "300 K": 1.45, "400 K": 1.77, "500 K": 1.98, "600 K": 2.13}, "notes_on_the_results": {"cautions": ["In this cell, halving or doubling the Gaussian changes the value at 100 K by 12%."]}}, "notes_on_the_results": {"remarks": ["2 of the 6 melts ended with crystallites or stacked layers, and are left out."]}, "run_times": ["r²SCAN+rVV10 relaxation, perturbation theory and Allen–Feldman sums in our DFT code (118 atoms): 402 s on 16 vCPUs (AMD EPYC)."]}